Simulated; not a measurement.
{"formula": "K3Ta2AsS11", "space_group": "Cc", "property": "spin–orbit splittings at the band edges", "method": {"name": "r²SCAN with spin–orbit coupling", "program": "dft", "known_error": "In our tests on 11 semiconductors with no atom heavier than tellurium, r²SCAN's split-off energies were typically 5% under the measured ones (in Carrier and Wei, arXiv:cond-mat/0403409), while its gaps are usually too narrow, and its spin splittings have had only one test against measurement (Sakano et al., arXiv:1205.3005)."}, "notes": ["The bands, and so the gap, were made self-consistent with spin–orbit coupling, with no atom moved.", "Coordinates of k are in the reciprocal axes of the conventional cell.", "The remaining notes are on the crystal's structure and ground state.", "The gap in r²SCAN is typically 20 to 30% too narrow, by our tests."], "caution": "The crystal's structure or ground state is in some doubt; see the notes after the results.", "structure": {"cell": {"a": 14.444, "b": 12.679, "c": 9.607, "beta": 99.81}, "sites": [["K", "4a", 0, 0.0661, 0], ["K", "4a", 0.1236, 0.413, 0.7592], ["K", "4a", 0.2455, 0.0709, 0.6598], ["Ta", "4a", 0.1998, 0.23, 0.2801], ["Ta", "4a", 0.3892, 0.2914, 0.098], ["As", "4a", 0.4626, 0.1496, 0.8344], ["S", "4a", 0.0368, 0.1667, 0.6865], ["S", "4a", 0.0974, 0.3024, 0.0721], ["S", "4a", 0.1176, 0.3488, 0.4263], ["S", "4a", 0.1327, 0.0803, 0.3324], ["S", "4a", 0.2048, 0.2047, 0.0263], ["S", "4a", 0.3028, 0.4562, 0.0386], ["S", "4a", 0.3077, 0.4066, 0.2444], ["S", "4a", 0.3315, 0.2506, 0.4795], ["S", "4a", 0.3668, 0.1666, 0.3103], ["S", "4a", 0.4001, 0.3104, 0.844], ["S", "4a", 0.4066, 0.0993, 0.0324]], "relaxed_in": "r²SCAN", "starting_structure": "a measured one from the Crystallography Open Database"}, "values": {"r²SCAN_gap_without_the_coupling_eV": 2.13, "r²SCAN_gap_with_the_coupling_eV": 2.11, "valence_top_at": "zone-boundary point k = (1, 0, 0)", "conduction_bottom_at": "near k = (0.83, 0, −0.58)", "valence_spin_splitting_meV": 0, "valence_spin_splitting_coefficient_α_eV_Å": "under 0.05", "conduction_spin_splitting_meV": 19}, "measured": ["Measured: optical gap 2.21 eV (powder, electronic absorption spectroscopy)."], "ground_state": {"method": "r²SCAN", "program": "dft", "energy_above_hull_meV_per_atom": 0, "magnetic_order": "none"}, "notes_on_the_results": {"notes": ["Without the coupling, neither edge is a threefold level that lies clear of the other bands, so no split-off energy is given.", "Spins at the valence edge: the band's two branches lie within 1 meV of each other. Near the zone-boundary point k = (1, 0, 0) they have no splitting that is linear in k, or one with a coefficient under 0.05 eV Å. The fit gives about 0.018, which is too small to be resolved here.", "Spins at the conduction edge: the band's two branches lie 19 meV apart. The edge lies 0.099 Å⁻¹ from the zone-boundary point k = (1, 0, −0.5), where time reversal makes them meet, and 16 meV lower than the band there. The mean of the two branches is lower at the edge too, and without the coupling the edge already lies 0.09 Å⁻¹ from that point. So it has been moved by something besides the splitting, and no linear coefficient describes it. Close to that point the band's branches part by 2αk, with α of 0.37 eV Å roughly along [1 0 1], 0.05 roughly along [1 0 −3], and next to nothing at right angles to both, which doesn't count as the edge's.", "The remaining notes are on the crystal's structure and ground state.", "Its volume ends 5% larger than in the measured structure from which it began, which is beyond the usual error."]}, "run_times": {"this_property": ["r²SCAN+SOC single point with band energies (34 atoms, 12 k-points, with a search for the band edges over many further k-points): 4.6 min on 16 vCPUs (AMD EPYC)."]}}